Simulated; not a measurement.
{"formula": "Sr3CaSn16", "space_group": "Imm2", "property": "Bader charges", "method": {"name": "r²SCAN, with Bader's analysis of the density", "program": "our DFT code", "known_error": "In our tests on over 100 crystals, our DFT code's and VASP's mean charges of an element differed by 0.01 e in the median, and by about 0.3 e at most, in perchlorates, where our DFT code's match a calculation with all the electrons."}, "notes": ["Sites are numbered by element in the order of the structure's list, and are given only where an element's atoms differ by 0.05 e or more.", "A Bader charge is not an oxidation state: in a salt it's usually smaller, and in an alloy it also counts how the atoms share the space.", "Our own script averages the atoms' charges, and gives any maximum of the density on a bond between two like atoms of a non-metal or metalloid to those atoms.", "Electrons between the atoms, as in an electride, count as an atom's unless the density has a maximum there.", "The values leave out spin–orbit coupling.", "The remaining notes are on the crystal's structure and ground state.", "r²SCAN puts grey tin, the reference for Sn, about 0.1 eV per atom too far below white tin, the metal (against the real difference in Mehl et al., arXiv:2010.07168). So a metal's formation energy can be about 0.1 eV too high for each Sn atom, as our fit to measured intermetallics also finds, with a wide scatter. That changes its energy above the hull only where elemental Sn is a competing phase."], "values": {"mean_charges_e": {"Sr": 1.34, "Ca": 1.36, "Sn": -0.34}, "charges_of_unlike_sites_e": {"Sn1": -0.28, "Sn2": -0.28, "Sn3": -0.34, "Sn4": -0.38, "Sn5": -0.35, "Sn6": -0.26, "Sn7": -0.35, "Sn8": -0.39, "Sn9": -0.33}, "mean_basin_volumes_Å3": {"Sr": 19.8, "Ca": 15.2, "Sn": 31.1}}, "structure": {"cell": {"a": 4.618, "b": 14.166, "c": 17.497}, "sites": [["Sr", "2a", 0, 0, 0], ["Sr", "4d", 0, 0.25, 0.2239], ["Ca", "2b", 0, 0.5, 0.9997], ["Sn", "2a", 0, 0, 0.2028], ["Sn", "2b", 0, 0.5, 0.2014], ["Sn", "4d", 0, 0.1025, 0.8103], ["Sn", "4d", 0, 0.1184, 0.6095], ["Sn", "4d", 0, 0.1429, 0.4193], ["Sn", "4d", 0, 0.2533, 0.0242], ["Sn", "4d", 0, 0.3484, 0.4187], ["Sn", "4d", 0, 0.378, 0.6126], ["Sn", "4d", 0, 0.398, 0.811]], "relaxed_in": "r²SCAN", "starting_structure": "a calculated one from the Materials Project"}, "ground_state": {"method": "r²SCAN", "program": "our DFT code", "energy_above_hull_meV_per_atom": 69, "magnetic_order": "none"}, "run_times": {"this_property": ["Our DFT code, r²SCAN single point with Bader charges (20 atoms, 192 k-points): 71 s on 16 vCPUs (Intel Xeon)."]}}